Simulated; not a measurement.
{"formula": "BaCoF4", "space_group": "Cc", "property": "relaxed structure and ground state", "method": {"name": "r²SCAN+U (U = 2.3 eV on Co)", "program": "dft", "in_general": "The crystal is relaxed with density functional theory in a plane-wave PAW code, using r²SCAN+U, with spin. That is r²SCAN, a meta-GGA functional, with Dudarev's U of 1.4 eV on Ti, 1 eV on V, 1 eV on Cr, 1.7 eV on Mn, 2.5 eV on Fe, 2.3 eV on Co, 2.4 eV on Ni, 2.7 eV on Mo and 3 eV on W. DFT starts from a learned potential's guess (PET-MAD or PET-OMat) where that lies near the starting structure, and from the starting structure too where the guess goes far. A few collinear magnetic orders are tried wherever a moment survives, and the relaxation keeps the starting symmetry unless such an order, or an order of the orbitals, lowers it. All this is at 0 K, for perfectly ordered crystals, without zero-point energy, spin–orbit coupling or long-range dispersion forces. Each U acts on the metal's d orbitals, made orthogonal to its neighbours' orbitals. Shinagawa et al. fitted the values to oxides' enthalpies and cathodes' voltages (2026, arXiv:2611.35542), and we refitted V's and Fe's to measured enthalpies, since theirs act on other orbitals and are too strong on these. With a U the d electrons can settle in several states, so the DFT code searches for the lowest within the cell. Where its orbitals have less symmetry than the crystal, the atoms are free to follow. Bonding puts some charge into orbitals that are formally empty, most often under 0.4 of an electron for each orbital and spin, but up to about 0.75 in those that point at the anions around trivalent or tetravalent Mn or Ni. So a d shell's printed occupations add up to more than its ion's count, by about 0.3 for a divalent ion in an oxide, 1 for a trivalent one, 2 for a tetravalent one, and 2 to 4.5 where it is formally empty.", "caveats": ["The reference energies of O₂, F₂, Cl₂ and each metal with a U, and most values of U, were fitted to measured formation enthalpies, which may have included this crystal's."]}, "caution": "Some of these results are doubtful; see the notes after them.", "structure": {"cell": {"a": 4.2, "b": 14.545, "c": 5.871, "beta": 90.08}, "sites": [["Ba", "4a", 0, 0.1463, 0], ["Co", "4a", 0.0032, 0.412, 0.9578], ["F", "4a", 0.0001, 0.3335, 0.2349], ["F", "4a", 0.0028, 0.0781, 0.4493], ["F", "4a", 0.0071, 0.4714, 0.6397], ["F", "4a", 0.4976, 0.2004, 0.2588]], "relaxed_in": "r²SCAN+U (U = 2.3 eV on Co)", "starting_structure": "a measured one from the Crystallography Open Database", "before_relaxation": {"space_group": "Cmc2_1", "cell": {"a": 4.217, "b": 14.657, "c": 5.866}, "sites": [["Ba", "4a", 0, 0.1476, 0], ["Co", "4a", 0, 0.4129, 0.0395], ["F", "4a", 0, 0.0796, 0.5461], ["F", "4a", 0, 0.3004, 0.2392], ["F", "4a", 0, 0.3332, 0.7642], ["F", "4a", 0, 0.4716, 0.3604]]}}, "values": {"volume_Å3_per_atom": 14.94, "density_g_per_cm3": 5.04, "formation_energy_eV_per_atom": -3.293, "band_gap_eV": 3.96, "least_direct_gap_eV": 3.96, "magnetic_order": "antiferromagnetic", "net_spin_moment_μB_per_formula_unit": 0.0, "largest_atomic_spin_moment_μB": 2.61}, "measured": ["Measured at an unlisted temperature, in space group Cmc2_1: a = 4.217 Å, b = 14.657 Å and c = 5.866 Å (Kim et al., Journal of the American Chemical Society, 2010; COD 4103704). The relaxed volume is 1.1% smaller. The relaxed crystal is less symmetric than the measured one: its cell's shape differs by strains of up to 0.5%, and its atoms are displaced by up to 0.03 Å."], "notes_on_the_results": {"notes": ["Relaxed BaCoF₄: space group Cc, which is within 0.1 Å of space group Cmc2_1, 12 atoms in the primitive cell, 14.94 Å³ per atom, 5.04 g/cm³", "The crystal began in space group Cmc2_1 with 12 atoms in the primitive cell, and lost some of that symmetry.", "Neighbours: Ba has 11 F at 2.63 to 3.38 Å [2 more F at 3.90 to 3.94 Å]. Co has 6 F at 1.99 to 2.11 Å [CoF₆ octahedron, angles 79 to 97°]. F1 has 1 Co at 1.99 Å and 3 Ba (2 at 2.63 and 1 at 3.05 Å). F2 has 2 Co at 2.10 and 2.11 Å (172° apart) and 3 Ba (1 at 2.82, 1 at 3.28 and 1 at 3.38 Å). F3 has 2 Co at 2.00 and 2.06 Å (147° apart) and 2 Ba at 2.81 and 2.85 Å. F4 has 1 Co at 2.01 Å and 3 Ba (1 at 2.64, 1 at 2.70 and 1 at 2.72 Å). The shortest Ba–Co distance is 3.51 Å and Co–Co 3.90 Å.", "Formation energy: −3.293 eV per atom, from bcc Ba (space group Im-3m), Co's fitted energy and F₂'s fitted energy.", "Magnetism: antiferromagnetic, with no net moment. Spins are opposed in all of the Co–Co pairs at 3.90 Å and in all at 4.20 Å. The pairs that F bridges at over 140° are Co–F–Co at 3.90 Å (147°) and 4.20 Å (172°), all opposed. The moments within atomic spheres, whose radii are about 0.4 of each atom's shortest bond and so grow with it, are Co ±2.61, F4 ±0.03, F1 ±0.03 μB.", "This is the lowest state found from ten collinear starts. On the structure relaxed from parallel spins, rougher runs with fewer k-points give the states these energies in meV per Co, by the share of Co–Co pairs that are opposed: this order (all at 3.90 Å, all at 4.20 Å and half at 5.94 Å), −21; half at 3.90 Å, all at 4.20 Å and half at 5.94 Å, −17.3; none at 3.90 Å, all at 4.20 Å and half at 5.94 Å, −13.6; all at 3.90 Å, none at 4.20 Å and none at 5.94 Å, −7.9; parallel, 0. With each relaxed and with the full k-points, this state lies 21 meV per Co below parallel spins. The list leaves out further states, from −7.9 up.", "Occupations of the d shells' natural orbitals, out of 1 for each spin, with U = 2.3 eV on Co: Co, majority 1.00 × 4, 0.99 and minority 1.00 × 2, 0.10, 0.08, 0.03.", "These electrons may settle in several states, and this is the lowest that a search found in this cell. Their orbitals have less symmetry than the starting structure, and the atoms were free to follow.", "Band gap (r²SCAN+U): 3.96 eV, direct. That is in the zone of the magnetic cell, which is twice as large as the crystal's primitive cell and folds its bands."]}, "run_times": {"this_calculation": ["r²SCAN+U single point, 12 runs: from 14 s (12 atoms, 36 k-points, light settings) to 1.8 min (24 atoms, 18 k-points, spin-polarised, light settings) on 4 vCPUs (Intel Xeon), summing to 9.9 min.", "r²SCAN+U single point, 7 runs (24 atoms, spin-polarised, light settings): from 10 s (24 k-points) to 27 s (18 k-points) on 16 vCPUs (Intel Xeon), summing to 1.8 min.", "r²SCAN+U search for the lowest filling of the orbitals, 3 runs (spin-polarised, light settings): from 25 s (24 atoms, 8 k-points) to 10 min (12 atoms, 36 k-points) on 4 vCPUs (Intel Xeon), summing to 17 min.", "r²SCAN+U relaxation (12 atoms, 48 k-points, spin-polarised, 6 steps): 38 s on 4 vCPUs (Intel Xeon).", "r²SCAN+U relaxation, 5 runs (spin-polarised): from 18 s (12 atoms, 48 k-points, 4 steps) to 1.7 min (24 atoms, 120 k-points, 5 steps) on 16 vCPUs (Intel Xeon), summing to 4.7 min.", "r²SCAN+U single point with band energies, 2 runs (24 atoms, 120 k-points, spin-polarised): 68 s (bands at 46 k-points) and 1.8 min (bands at 124 k-points) on 16 vCPUs (Intel Xeon).", "Together these used 4.3 vCPU-hours."]}}